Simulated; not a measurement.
{"property": "core-level binding energies and their shifts (XPS)", "surface": "bare GaAs(110)", "species": "SiMe2(NMe2)2 (bis(dimethylamino)dimethylsilane), adsorbed whole. 1 of its N is bonded to 1 Ga of the surface.", "structure_from": "r²SCAN+rVV10 in our DFT code relaxed it, after a search with a learned potential. It's the lowest structure found in which the adsorbate stays whole, and its reactions, which may lead lower, weren't searched for. In that functional it lies at -1.12 eV from the clean slab and the free adsorbate.", "series": ["Core levels after adsorption of SiMe2(NMe2)2 on the bare (110) faces of zinc-blende semiconductors, changing the compound"], "slab": "The slab was cut from the bulk crystal, with 5 atomic layers and a bare, relaxed back. The lowest 2 are held. Here its cell has 30 Ga, 30 As, Si, 6 C, 18 H and 2 N in all, on 1.35 nm², which makes 0.74 of the added species per nm².", "definition": "A binding energy is the energy that takes one electron out of that atom's core shell, with the other electrons relaxed and the nuclei held, as in the main line of an X-ray photoelectron spectrum (XPS). It counts from the clean face's vacuum level, with the substrate's own lines held where they are on the clean face, as spectra are aligned in practice. A measured spectrum counts from the sample's Fermi level, and so lies several eV lower, so it's the distances between the lines here, the substrate's included, that compare with one. A shift is this line less the other, so that a positive one is a higher binding energy. Its initial-state part is the change in the depth of the shell's Kohn–Sham level without a hole, and its final-state part is the rest, which is negative where the hole is better screened. Satellites, multiplets and vibrations are left out.", "method": "Plane-wave PAW DFT in VASP 6.6.1, in r²SCAN, HSE06 and PBEsol, all on that one structure, with a cutoff of 450 eV, real-space projectors, Gaussian smearing of 0.05 eV, a shifted 2×2 mesh, and the Coulomb kernel cut off across the vacuum. The PAW files are Ga_d, As_GW, Si_GW, C, H and N_GW. Each energy is the difference of two self-consistent total energies, with and without the hole (ΔSCF). The hole is spherical and has no spin, and the rest of the core is frozen. The runs have no spin. The electron leaves the slab. Our own classical correction turns the thin slab, with a hole in every cell, into a thick solid with one hole. It treats the hole as a charge in a layered dielectric (after Komsa and Pasquarello, Phys. Rev. Lett. 110, 095505, 2013), whose permittivity is the slab's own answer to a field in r²SCAN. With a hole the bands' fillings are held, with few or no empty bands, so VASP's warnings of too few bands and of their order are expected. The energy is minimised until a step gains under 3 meV, or for at most 16 steps (twice, if those still gain over 30), in PBEsol from the ground state's orbitals, and then in each other functional from the last one's. That aims at the state which grows out of the ground state, though where the hole pulls an empty level down, electrons can drift into it. HSE06 took one point of that mesh, plus r²SCAN's change from there to the whole mesh. Charges are Bader's, from critic2, and count the hole's own. They're only a rough guide to a shift, since a hole makes its atom's basin swell, and the border between two atoms of one element moves easily. So a species' gain of Bader electrons overstates what the hole draws from the slab, most of all where its atom is bonded to the surface. A bond here is a distance within about 0.4 Å of the sum of two covalent radii.", "scale": "The calculation gives only differences, so each functional is made to match one measured line of each element, which no shift depends on: Si 2p3/2 at 107.1 eV in SiH4 gas (our estimate from the 107.3 eV that Ozaki et al., 2016 give for Si 2p, which we take for the doublet's centre); N 1s at 405.52 eV in NH3 gas (as given by Jana and Herbert, 2023); C 1s at 290.84 eV in CH4 gas (as given by Wang and Chong, 2025); Ga 2p3/2 at 1116.4 eV from the Fermi level in gallium (as given by the X-Ray Data Booklet), with HSE06 made to match r²SCAN on GaMe3 gas instead; As 3d5/2 at 41.7 eV from the Fermi level in arsenic (as given by the X-Ray Data Booklet), with HSE06 made to match r²SCAN on AsH3 gas instead. ", "known_errors": "Our lab check was on bare and ended faces of Si, Ge, diamond and SiC, small organic molecules on Si and Ge, and bare III–V faces. r²SCAN missed 31 measured shifts between two lines of one element in one sample by 0.12 eV on average, or 25% of their mean size (HSE06 by 0.12 eV and PBEsol by 0.14 eV), and by 0.6 at most, and had the right sign in 24 of the 25 of 0.2 eV or more. It missed 6 distances between lines of unlike elements by 0.17 eV on average, or 0.06% (HSE06 by 0.16 eV and PBEsol by 0.24 eV), and by 0.3 at most. In a change of those from one species or surface to another it missed by 0.23 eV, or 25% of the changes' mean size. That met our own marks. It had no case like this one, with such a species on this sort of substrate, so these values' errors may be larger. The scale of Ga and As is set in a metallic crystal, and carries over to other materials less well. On such scales r²SCAN's binding energies of gases were off from measurements by -0.1 to +0.1 eV for Sn, -1.2 to -0.3 eV for Ti, -1.1 to -0.3 eV for Cr, +0.3 to +0.4 eV for Fe and +0.2 to +0.9 eV for Co (at most 0.3%), and no other element was tested. A distance between such a line and another element's has that error too, and shifts between like compounds should be surer. On the molecules by which we chose the PAW files, r²SCAN's shifts differed on average from those of all-electron PySCF, whose whole core relaxes, by 0.18 eV for Si (7%; 6 molecules; 0.11 eV in the final-state part alone), 0.04 eV for N (1%; 8 molecules; 0.02 eV in the final-state part alone), 0.05 eV for C (1%; 10 molecules; 0.03 eV in the final-state part alone), 0.04 eV for Ga (2%; 4 molecules; 0.29 eV in the final-state part alone) and 0.07 eV for As (3%; 3 molecules; 0.03 eV in the final-state part alone). In tests on a few insulators and semiconductors, a line moved by 0.03 eV on average and 0.16 at most with the holes twice as far apart, at the same coverage (21 holes, in PBEsol); by 0.03 eV on average and 0.10 at most with a thicker slab (9 holes, in PBEsol); by 0.01 eV on average and 0.08 at most with a finer k-mesh (15 holes, in PBEsol); by 0.03 eV on average and 0.13 at most with a cutoff of 600 eV and exact projectors (9 holes, in r²SCAN). Between our thin slabs of one compound, the distance of the substrate's own lines from each other varies by up to about 0.4 eV (0.7 in SrTiO₃). No shift of a surface species from a free molecule was checked against measurements, and such a one also has the error of the face's vacuum level. The lines are for this coverage, and include the field of the species in the other cells. In three PBEsol tests outside metals, a quarter of the coverage moved a line by 0.14 to 0.37 eV, or 14 to 27% of the species' change to the vacuum level. A line also depends on its structure: bonds 0.02 Å shorter moved one molecule's Hf 4f by 0.22 eV.", "substrate": {"about": "Its own lines are of a hole on one atom near the clean slab's middle, which is only 4 Å under its outermost atoms, moved by their initial-state shifts to the mean of that element's atoms there.", "binding_energy_eV": {"Ga 2p3/2": {"r²SCAN": 1121.82, "HSE06": 1121.84, "PBEsol": 1121.66}, "As 3d5/2": {"r²SCAN": 45.7, "HSE06": 45.74, "PBEsol": 45.76}}, "electronic_permittivity_in_the_slab's_middle_in_r²SCAN": 12.0, "change_of_the_vacuum_level_from_the_clean_face's_in_r²SCAN_eV": -1.05}, "lines": [{"line": "Si 2p3/2", "atom": "Si1", "which_is": "Si in SiMe2(NMe2)2, bonded to 2 N and 2 C", "atoms_like_it_with_itself": 1, "bond_lengths_ang": {"N": [1.7, 1.85], "C": [1.86, 1.87]}, "height_over_the_clean_face's_outermost_heavy_atom_ang": 3.2, "binding_energy_eV": {"r²SCAN": 106.45, "HSE06": 106.47, "PBEsol": 106.36}, "shifts": [{"from": "free SiMe2(NMe2)2's Si bonded to 2 N and 2 C", "eV": {"r²SCAN": 0.51, "HSE06": 0.5, "PBEsol": 0.45}, "initial-state_part_in_r²SCAN_eV": 1.78, "final-state_part_in_r²SCAN_eV": -1.27}], "in_r²SCAN": {"bader_charge_without_and_with_the_hole_e": [2.92, 2.35], "species'_gain_of_bader_electrons_with_the_hole": 0.15, "correction_for_the_hole's_images_already_included_eV": 2.85}}, {"line": "N 1s", "atom": "N2", "which_is": "N in SiMe2(NMe2)2, bonded to 2 C and Si, and to Ga of the surface", "atoms_like_it_with_itself": 1, "bond_lengths_ang": {"C": [1.48, 1.49], "Si": [1.85], "surface Ga": [2.16]}, "height_over_the_clean_face's_outermost_heavy_atom_ang": 1.7, "binding_energy_eV": {"r²SCAN": 404.35, "HSE06": 404.39, "PBEsol": 404.42}, "shifts": [{"from": "free SiMe2(NMe2)2's N bonded to 2 C and Si", "eV": {"r²SCAN": 0.7, "HSE06": 0.71, "PBEsol": 0.61}, "initial-state_part_in_r²SCAN_eV": 2.76, "final-state_part_in_r²SCAN_eV": -2.06}], "in_r²SCAN": {"bader_charge_without_and_with_the_hole_e": [-1.45, -1.31], "species'_gain_of_bader_electrons_with_the_hole": 0.24, "correction_for_the_hole's_images_already_included_eV": 2.56}}, {"line": "C 1s", "atom": "C3", "which_is": "C in SiMe2(NMe2)2, bonded to 3 H and N", "atoms_like_it_with_itself": 4, "bond_lengths_ang": {"H": [1.09, 1.1, 1.1], "N": [1.45]}, "height_over_the_clean_face's_outermost_heavy_atom_ang": 3.6, "binding_energy_eV": {"r²SCAN": 290.95, "HSE06": 290.94, "PBEsol": 290.87}, "shifts": [{"from": "free SiMe2(NMe2)2's C bonded to 3 H and N", "eV": {"r²SCAN": -0.08, "HSE06": -0.11, "PBEsol": -0.14}, "initial-state_part_in_r²SCAN_eV": 1.14, "final-state_part_in_r²SCAN_eV": -1.22}], "in_r²SCAN": {"bader_charge_without_and_with_the_hole_e": [0.41, -0.75], "species'_gain_of_bader_electrons_with_the_hole": 0.11, "range_of_the_like_atoms'_initial-state_shifts_from_this_one_eV": [-0.1, 0.36], "correction_for_the_hole's_images_already_included_eV": 2.87}}, {"line": "N 1s", "atom": "N4", "which_is": "N in SiMe2(NMe2)2, bonded to 2 C and Si", "atoms_like_it_with_itself": 1, "bond_lengths_ang": {"C": [1.45, 1.45], "Si": [1.7]}, "height_over_the_clean_face's_outermost_heavy_atom_ang": 3.1, "binding_energy_eV": {"r²SCAN": 403.83, "HSE06": 403.83, "PBEsol": 403.93}, "shifts": [{"from": "free SiMe2(NMe2)2's N bonded to 2 C and Si", "eV": {"r²SCAN": 0.18, "HSE06": 0.15, "PBEsol": 0.12}, "initial-state_part_in_r²SCAN_eV": 1.49, "final-state_part_in_r²SCAN_eV": -1.31}], "in_r²SCAN": {"bader_charge_without_and_with_the_hole_e": [-1.59, -1.34], "species'_gain_of_bader_electrons_with_the_hole": 0.12, "correction_for_the_hole's_images_already_included_eV": 2.81}}, {"line": "C 1s", "atom": "C5", "which_is": "C in SiMe2(NMe2)2, bonded to 3 H and Si", "atoms_like_it_with_itself": 2, "bond_lengths_ang": {"H": [1.09, 1.09, 1.09], "Si": [1.86]}, "height_over_the_clean_face's_outermost_heavy_atom_ang": 3.4, "binding_energy_eV": {"r²SCAN": 289.58, "HSE06": 289.57, "PBEsol": 289.57}, "shifts": [{"from": "free SiMe2(NMe2)2's C bonded to 3 H and Si", "eV": {"r²SCAN": 0.0, "HSE06": -0.02, "PBEsol": -0.06}, "initial-state_part_in_r²SCAN_eV": 1.3, "final-state_part_in_r²SCAN_eV": -1.3}], "in_r²SCAN": {"bader_charge_without_and_with_the_hole_e": [-0.72, -1.42], "species'_gain_of_bader_electrons_with_the_hole": 0.13, "range_of_the_like_atoms'_initial-state_shifts_from_this_one_eV": [0.0, 0.16], "correction_for_the_hole's_images_already_included_eV": 2.85}}, {"line": "Ga 2p3/2", "atom": "Ga6", "which_is": "surface Ga bonded to 3 As, and to N of the species", "atoms_like_it_with_itself": 1, "bond_lengths_ang": {"As": [2.44, 2.45, 2.54], "species N": [2.16]}, "height_over_the_clean_face's_outermost_heavy_atom_ang": -0.2, "binding_energy_eV": {"r²SCAN": 1121.92, "HSE06": 1121.96, "PBEsol": 1121.74}, "shifts": [{"from": "the substrate's own line", "eV": {"r²SCAN": 0.1, "HSE06": 0.12, "PBEsol": 0.08}, "initial-state_part_in_r²SCAN_eV": -0.17, "final-state_part_in_r²SCAN_eV": 0.27}], "in_r²SCAN": {"bader_charge_without_and_with_the_hole_e": [0.84, 0.8], "correction_for_the_hole's_images_already_included_eV": 2.26}}], "agreement_of_the_functionals": {"shifts_whose_sign_they_agree_on": 3, "shifts_whose_sign_they_disagree_on": 0, "other_shifts_within_0.1_eV_of_zero_in_one_or_more": 3, "their_mean_span": "0.06 eV, or 24% of the shifts' mean size"}, "clean_face's_top_atoms'_binding_energies_in_r²SCAN_eV": ["Ga bonded to 3 As, 0.7 Å deep: 1122.11"], "structure": {"about": "In Å, with z along the outward normal. The atoms with lines are numbered, and the rest of the species and the slab's nearest atoms follow.", "cell_ang": [[11.98, 0.0, 0.0], [0.0, 11.295, 0.0], [0.0, 0.0, 25.0]], "atoms": ["Si1 0.00 0.00 0.00", "N2 0.38 -1.06 -1.47", "C3 2.09 1.82 0.36", "N4 0.73 1.54 -0.07", "C5 -1.84 0.12 0.19", "Ga6 0.21 -0.15 -3.42", "C 0.68 -0.94 1.46", "H 0.37 -0.42 2.37", "H 0.28 -1.95 1.51", "H 1.77 -1.02 1.49", "H -2.28 -0.87 0.35", "H -2.36 0.59 -0.64", "H -2.05 0.71 1.09", "C 1.78 -1.54 -1.35", "C -0.52 -2.23 -1.52", "H 2.09 -2.02 -2.28", "H 2.45 -0.71 -1.13", "H 1.85 -2.29 -0.55", "H -1.53 -1.93 -1.80", "H -0.55 -2.77 -0.57", "H -0.15 -2.93 -2.28", "C 0.07 2.73 -0.58", "H 2.57 0.92 0.75", "H 2.09 2.57 1.15", "H 2.69 2.19 -0.48", "H -0.96 2.53 -0.85", "H 0.58 3.10 -1.48", "H 0.09 3.53 0.17", "As 2.24 1.19 -3.29", "As -1.88 1.11 -3.26", "As 0.15 -1.91 -5.25", "As -1.90 -4.77 -3.24", "As 2.12 -4.75 -3.23", "Ga 4.16 -0.10 -3.91", "Ga 2.10 -3.41 -5.33", "Ga 0.12 -5.90 -3.92", "Ga -1.80 -3.41 -5.32", "Ga -3.83 -0.14 -3.89"]}, "run_times": ["the ground state of a slab in VASP, in PBEsol and then r²SCAN, with its answer to a field (87 atoms): 896 s on 16 vCPUs (Intel Xeon).", "the ground state of a slab in VASP, in PBEsol and then r²SCAN and then HSE06 (87 atoms): 1,251 s on 16 vCPUs (Intel Xeon).", "a core hole of a slab in VASP, in PBEsol and then r²SCAN, 6 runs (87 atoms): 415 to 755 s each on 16 vCPUs (AMD EPYC, Intel Xeon).", "a core hole of a slab in VASP, in PBEsol and then r²SCAN and then HSE06, 6 runs (87 atoms): 897 to 2,587 s each on 16 vCPUs (AMD EPYC, Intel Xeon)."]}